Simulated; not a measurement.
{"formula": "HfIrPdIn", "space_group": "F-43m", "property": "plasma frequency and Fermi velocity", "method": {"name": "r²SCAN", "program": "The DFT code and BoltzTraP2 26.3.1", "known_error": "In our tests on 28 metals, its plasma frequencies missed the measured ones by 13% in the median and were mostly too high, most of all in the magnets Fe and FeSn, at 1.7 and 2.6 times the measured."}, "notes": ["BoltzTraP2 interpolated the bands from 104 irreducible k-points. The sums over the Fermi surface are at 300 K, without spin–orbit coupling. The plasma frequency is Drude's, unscreened. All electrons are taken to have one mean free path λ, which isn't calculated. Correlations that make electrons heavier are left out."], "structure": {"cell": {"a": 6.513}, "sites": [["Hf", "4a", 0, 0, 0], ["Ir", "4c", 0.25, 0.25, 0.25], ["Pd", "4d", 0.75, 0.75, 0.75], ["In", "4b", 0.5, 0.5, 0.5]], "relaxed_in": "r²SCAN", "starting_structure": "a calculated one from the Alexandria database"}, "values": {"plasma_frequency_eV": 5.03, "rms_fermi_velocity_1e5_m_per_s": 5.35, "resistivity_times_mean_free_path_1e-16_ohm_m2": 11.6}, "ground_state": {"method": "r²SCAN", "program": "dft", "energy_above_hull_meV_per_atom": 81, "magnetic_order": "none"}, "notes_on_the_results": {"notes": ["On their own k-mesh, these sums have 0.58 states per eV and atom at the Fermi level."]}, "run_times": {"this_property": ["r²SCAN single point with band energies, 3 runs (4 atoms, 9×9×9 k-mesh): from 7 s (bands at 45 k-points) to 23 s (bands at 320 k-points) on 4 vCPUs (AMD EPYC), summing to 40 s.", "BoltzTraP2, band interpolation and Boltzmann transport, 2 runs (4 atoms, 3 bands): 8 s (45 irreducible k-points) and 9 s (104 irreducible k-points) on 4 vCPUs (Intel Xeon).", "Together these used 3.8 vCPU-minutes."]}}